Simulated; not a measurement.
{"molecule": "triazole", "what": "How 1,2,4-triazole ionises, takes up an electron and breaks into ions, in the gas", "formula": "C2H3N3", "smiles": "c1nc[nH]n1", "about": "Each species is calculated as one molecule in vacuum, in its lowest form found. Molecules are chosen to fill series, and some have never been made.", "series": ["The ions of aromatic heterocycles, in the gas", "Ions by the loss of H from aromatic heterocycles, in the gas"], "method": {"program": "PySCF 2.15.1, with density fitting. Our own code converges most of its orbitals, by direct minimisation, moves the atoms, and does some of its sums in a faster order.", "structures": "Relaxed in ωB97X-D3(BJ) and def2-TZVP (def2-SVP on C and H past 12 atoms), with core potentials beyond Kr, and with diffuse s and p functions for an anion. Differences of its forces gave the harmonic vibrations. Hirshfeld's charges and spins rest on spherical, spin-restricted Hartree–Fock atoms in their ground configurations, with fractional fillings.", "search": "A neutral's shapes, conformers and spins were searched with the learned potential OrbMol-v2, and then with DFT. Each ion was relaxed in its likely spins, first in def2-SVP, from the neutral's structure, from forms that the potential proposed and, with up to 8 atoms, from stretched and bent ones. It's the lowest form that any start reached, even if its bonds changed. Other isomers weren't searched for, and may lie lower.", "energies": "Differences of single points on those structures, with all electrons and scalar relativity (X2C), in x2c-TZVPPall with diffuse s, p and d functions (on H, x2c-TZVPall with a diffuse s). Each electronic state is the lowest found in ωB97X-D3(BJ), and the other methods start from it. Open shells are unrestricted, and so is a singlet where that was found to lower it. The main method is ωB97M-V, whose VV10 term is added after convergence, and B2GP-PLYP is a double hybrid. Each species has the spin that is lowest in ωB97M-V, unless all three other functionals put another lower. PBE0, and r²SCAN more so, tend to spread a hole or an extra electron too widely, which makes such ions too stable. An anion counts only if it holds its electron, in ωB97M-V and at its own structure, since the energy of one that doesn't depends on the basis.", "CCSD(T)": "On BHandHLYP's determinant of the same state, in x2c-QZVPPall with diffuse s to f functions (on H, x2c-TZVPPall with diffuse s and p). The empty orbitals are cut to the natural ones with fillings over about 10⁻⁴, and MP2 adds the rest. The valence is correlated, with the outer core of groups 1 to 12 and the filled d shell of groups 13 and 14. It isn't extrapolated to a complete basis.", "shared_terms": "Every method's value includes the same spin–orbit shift, from two-component X2C with Boettger's screening, in a split-valence basis, with 30% exact and 70% non-collinear Slater exchange, whose spin part is scaled where a transition metal's spin would otherwise change. In tests that scaling itself lowered a state by up to 0.14 eV (2% of an ionisation energy), and which states had it isn't recorded. The shift can also miss much of a degenerate level's lowering, which matters most in small radicals of heavy metals. Adiabatic values and thresholds are for 0 K, with the same unscaled zero-point energies. Vertical ones have none. An affinity is positive where the anion lies below the neutral."}, "checks_against_measurements": ["On 58 measured vertical ionisation energies of main-group molecules (all closed-shell, and mostly halides, hydrides and organics), ωB97M-V is off by a mean of 0.14 eV (1.3%), which passes the limit of 3% that was set beforehand, as do its trends. Its mean signed error is -0.7%, and its largest is 0.64 eV. Its differences between related molecules are 8% off, and 123 of the 123 that are clearly not zero have the right sign. The other methods' mean errors are PBE0-D3(BJ) 2.6% on 58, r²SCAN-D4 3.9% on 58, B2GP-PLYP-D3(BJ) 1.5% on 58, CCSD(T) 0.8% on 57.", "On 34 measured adiabatic ionisation energies of main-group molecules (mostly small hydrides, halides and alkyls, and none of Ga, In, Sn or Zn), ωB97M-V is off by a mean of 0.16 eV (1.6%), which passes the limit of 3% that was set beforehand, as do its trends. Its mean signed error is -1.5%, and its largest is 0.49 eV. Its differences between related molecules are 6% off, and 62 of the 63 that are clearly not zero have the right sign. The other methods' mean errors are PBE0-D3(BJ) 2.0% on 52, r²SCAN-D4 2.6% on 52, B2GP-PLYP-D3(BJ) 1.4% on 52, CCSD(T) 0.7% on 52. Cases that ωB97M-V was probably fitted to don't count for it.", "On 16 measured thresholds of dissociative ionisation (of halomethanes, three hydrides and three carbonyls), ωB97M-V is off by a mean of 0.25 eV (2.1%), which passes the limit of 3% that was set beforehand, as do its trends. Its mean signed error is -2.1%, and its largest is 0.86 eV. Its differences between related molecules are 8% off, and 20 of the 21 that are clearly not zero have the right sign. The other methods' mean errors are PBE0-D3(BJ) 0.8% on 16, r²SCAN-D4 2.1% on 16, B2GP-PLYP-D3(BJ) 4.0% on 16, CCSD(T) 1.0% on 14.", "Vertical affinities and the other thresholds have no check of their own."], "check_of_the_search": "120 of these molecules, of up to 25 atoms, were drawn at random and calculated again from other starts, with twice the search. Of 63 main-group ones, 59 kept their ionisation energies and adiabatic affinity within 0.05 eV (about 0.5% of an ionisation energy), and in 1 a value changed by over 0.2 eV or only one search found the ion. Of 57 with a transition metal, 54 kept their ionisation energies and adiabatic affinity within 0.05 eV (about 0.5% of an ionisation energy), and in none a value changed by over 0.2 eV or only one search found the ion.", "check_in_a_second_code": "Psi4 1.11 repeated ωB97M-V's single points for 56 small molecules drawn at random, from its own first guess and with no search for the electronic state. Of 99 adiabatic ionisation energies and affinities, 88 agree within 0.02 eV (about 0.2% of an ionisation energy, or 1% of an affinity), and 9 differ by over 0.1 eV. In 8 of those Psi4's total energies are the higher, as they would be if it stopped in a higher state. The median difference is 0.3 meV. ", "doubts": ["Some of these results are doubtful; see the notes after them."], "ionisation": {"vertical_ionisation_energy": {"eV": {"ωB97M-V": 10.29, "PBE0-D3(BJ)": 10.29, "r²SCAN-D4": 10.26, "B2GP-PLYP-D3(BJ)": 10.41, "CCSD(T)": 10.42}, "agreement": "They agree on its sign, and span 0.16 eV (2% of ωB97M-V's).", "of_which_eV": {"spin–orbit": 0.0}}, "adiabatic_ionisation_energy": {"eV": {"ωB97M-V": 9.83, "PBE0-D3(BJ)": 9.83, "r²SCAN-D4": 9.78, "B2GP-PLYP-D3(BJ)": 9.96, "CCSD(T)": 9.94}, "agreement": "They agree on its sign, and span 0.18 eV (2% of ωB97M-V's).", "of_which_eV": {"zero-point": -0.06, "spin–orbit": 0.0}}, "the_ion's_relaxation_from_the_neutral's_structure_in_ωB97M-V_eV": -0.4, "the_orbital_that_is_emptied_in_ωB97M-V": {"percent_on": {"C 2p": 52, "N 2p": 47}, "rms_radius_Å": 1.5, "without_that_electron_it_is_a": "doublet"}}, "attachment": {"notes": ["At the neutral's structure, triazole⁻ isn't bound in these calculations, so no vertical affinity is given.", "No form of triazole⁻ was found that holds its electron and lies less than 1 eV above triazole, in ωB97X-D3(BJ) and without zero-point energy.", "With its dipole of 2.9 D in ωB97M-V, the neutral may hold an electron very weakly at its own structure, farther out than these bases reach."]}, "breaking": {"a_threshold_is": "The least energy that an electron has to bring, for two parts at rest in their lowest forms. An ion can appear later than that, since no barrier or rate of breaking is calculated, and attachment happens only at the molecule's resonances, which aren't calculated either. A negative threshold means that the step gives out energy. To break a bond into neutrals or an ion pair, an electron usually has to excite the molecule first, which can take several eV more than the energy given. Only the breaks that are listed were calculated, and another, such as one within a ligand or the loss of H2 or HX, may need less.", "breaks": [{"parts": [{"species": "C2H2N3 (SMILES C1=NC=N[N]1)", "spins": {"C2H2N3 (SMILES C1=NC=N[N]1)": "doublet", "C2H2N3⁺ (from the SMILES C1=NC=N[N]1)": "triplet", "C2H2N3⁻ (from the SMILES C1=NC=N[N]1)": "singlet"}, "in_ωB97M-V_eV": {"adiabatic ionisation energy": 10.23, "adiabatic electron affinity": 3.32}}, {"species": "H", "name": "hydrogen atom", "spins": {"H": "doublet", "H⁺": "singlet", "H⁻": "singlet"}, "in_ωB97M-V_eV": {"adiabatic ionisation energy": 13.45, "adiabatic electron affinity": 0.76}}], "thresholds": [{"bond dissociation energy at 0 K": "triazole → C2H2N3 (SMILES C1=NC=N[N]1) + H", "eV": {"ωB97M-V": 4.63, "PBE0-D3(BJ)": 4.61, "r²SCAN-D4": 4.55, "B2GP-PLYP-D3(BJ)": 4.65, "CCSD(T)": 4.62}, "agreement": "They agree on its sign, and span 0.10 eV (2% of ωB97M-V's).", "of_which_eV": {"zero-point": -0.42, "spin–orbit": 0.0}}, {"dissociative ionisation": "e⁻ + triazole → C2H2N3⁺ (from the SMILES C1=NC=N[N]1) + H + 2 e⁻", "eV": {"ωB97M-V": 14.87, "PBE0-D3(BJ)": 14.75, "r²SCAN-D4": 14.58, "B2GP-PLYP-D3(BJ)": 14.82, "CCSD(T)": 14.94}, "agreement": "They agree on its sign, and span 0.36 eV (2% of ωB97M-V's).", "of_which_eV": {"zero-point": -0.47, "spin–orbit": 0.0}, "dissociation_energy_of_triazole⁺_into_these_in_ωB97M-V_eV": 5.03}, {"dissociative ionisation": "e⁻ + triazole → C2H2N3 (SMILES C1=NC=N[N]1) + H⁺ + 2 e⁻", "eV": {"ωB97M-V": 18.09, "PBE0-D3(BJ)": 18.25, "r²SCAN-D4": 18.16, "B2GP-PLYP-D3(BJ)": 18.23, "CCSD(T)": 18.22}, "agreement": "They agree on its sign, and span 0.16 eV (1% of ωB97M-V's).", "of_which_eV": {"zero-point": -0.42, "spin–orbit": 0.0}, "dissociation_energy_of_triazole⁺_into_these_in_ωB97M-V_eV": 8.25}, {"dissociative attachment": "e⁻ + triazole → C2H2N3⁻ (from the SMILES C1=NC=N[N]1) + H", "eV": {"ωB97M-V": 1.31, "PBE0-D3(BJ)": 1.33, "r²SCAN-D4": 1.29, "B2GP-PLYP-D3(BJ)": 1.23, "CCSD(T)": 1.24}, "agreement": "They agree on its sign, and span 0.10 eV (8% of ωB97M-V's).", "of_which_eV": {"zero-point": -0.38, "spin–orbit": 0.0}}, {"dissociative attachment": "e⁻ + triazole → C2H2N3 (SMILES C1=NC=N[N]1) + H⁻", "eV": {"ωB97M-V": 3.87, "PBE0-D3(BJ)": 4.03, "r²SCAN-D4": 3.87, "B2GP-PLYP-D3(BJ)": 4.14, "CCSD(T)": 3.9}, "agreement": "They agree on its sign, and span 0.27 eV (7% of ωB97M-V's).", "of_which_eV": {"zero-point": -0.42, "spin–orbit": 0.0}}, {"ion pair": "e⁻ + triazole → C2H2N3⁺ (from the SMILES C1=NC=N[N]1) + H⁻ + e⁻", "eV": {"ωB97M-V": 14.1, "PBE0-D3(BJ)": 14.16, "r²SCAN-D4": 13.9, "B2GP-PLYP-D3(BJ)": 14.32, "CCSD(T)": 14.22}, "agreement": "They agree on its sign, and span 0.42 eV (3% of ωB97M-V's).", "of_which_eV": {"zero-point": -0.47, "spin–orbit": 0.0}}]}], "notes": ["In ωB97M-V the lowest dissociative ionisation here is e⁻ + triazole → C2H2N3⁺ (from the SMILES C1=NC=N[N]1) + H + 2 e⁻, at 14.87 eV. It's the lowest in the other methods too.", "In ωB97M-V the lowest dissociative attachment here is e⁻ + triazole → C2H2N3⁻ (from the SMILES C1=NC=N[N]1) + H, at 1.31 eV. It's the lowest in the other methods too."]}, "structures": [{"species": "triazole", "spin": "singlet", "starts_relaxed": {"by the learned potential": 16, "by DFT": 3}, "in_ωB97X-D3(BJ)": {"parts": [{"part": "CH", "count": 1, "distances_Å": {"C–H": 1.08}, "Hirshfeld_charge_e": 0.12}, {"part": "N", "count": 1, "distances_Å": {"C–N": [1.315, 1.363]}, "Hirshfeld_charge_e": -0.24}, {"part": "CH", "count": 1, "distances_Å": {"C–H": 1.08}, "Hirshfeld_charge_e": 0.15}, {"part": "NH", "count": 1, "distances_Å": {"C–N": 1.344, "N–H": 1.006}, "Hirshfeld_charge_e": 0.14}, {"part": "N", "count": 1, "distances_Å": {"C–N": 1.316, "N–N": 1.348}, "Hirshfeld_charge_e": -0.18}], "zero_point_energy_eV": 1.651, "harmonic_wavenumbers_cm⁻¹": "575 689 708 891 932 970 1005 1105 1160 1199 1292 1348 1426 1499 1592 3273 3279 3693", "atoms_Å": "C 0.000 0.000 0.000; N -0.613 1.206 -0.161; C -1.883 0.911 0.009; N -2.017 -0.402 0.259; N -0.810 -1.005 0.256; H 1.069 -0.136 -0.076; H -2.716 1.597 -0.038; H -2.849 -0.938 0.433"}}, {"species": "triazole⁺", "spin": "doublet", "⟨S²⟩_in_ωB97M-V": 0.76, "starts_relaxed": {"by the learned potential": 22, "by DFT": 5}, "in_ωB97X-D3(BJ)": {"parts": [{"part": "CH", "count": 2, "distances_Å": {"C–H": 1.083}, "Hirshfeld_charge_e": 0.38, "Hirshfeld_spin": 0.29}, {"part": "N", "count": 1, "distances_Å": {"C–N": [1.319, 1.321]}, "Hirshfeld_charge_e": -0.12, "Hirshfeld_spin": -0.03}, {"part": "NH", "count": 1, "distances_Å": {"C–N": 1.403, "N–H": 1.019}, "Hirshfeld_charge_e": 0.32, "Hirshfeld_spin": 0.11}, {"part": "N", "count": 1, "distances_Å": {"C–N": 1.424, "N–N": 1.276}, "Hirshfeld_charge_e": 0.04, "Hirshfeld_spin": 0.34}], "zero_point_energy_eV": 1.595, "harmonic_wavenumbers_cm⁻¹": "512 535 780 799 908 930 942 990 1090 1207 1276 1290 1392 1447 1559 3259 3273 3545", "atoms_Å": "C 0.000 0.000 0.000; N -0.586 1.159 -0.238; C -1.837 0.844 -0.512; N -1.990 -0.548 -0.428; N -0.887 -1.108 -0.117; H 1.040 -0.154 0.260; H -2.649 1.517 -0.767; H -2.830 -1.104 -0.579"}}], "notes_on_the_results": {"doubts": ["The singlet of C2H2N3⁺ (from the SMILES C1=NC=N[N]1) lies too close to its triplet to be sure of its spin."]}, "run_times": ["search over shapes, conformers and spins, with the learned potential OrbMol-v2, 2 runs (7 to 8 atoms): 15 to 16 s each on 4 vCPUs (AMD EPYC).", "ωB97X-D3(BJ) relaxations of a neutral species, with its vibrations, and its single points in four functionals and with spin–orbit coupling, and its ions at that structure, its Hartree–Fock orbitals and its dipole in small fields, in PySCF, 3 runs (1 to 8 atoms): 6 to 568 s each on 4 vCPUs (AMD EPYC).", "CCSD(T) in a quadruple-zeta basis, in PySCF, 5 runs (7 to 8 atoms): 131 to 382 s each on 8 vCPUs (AMD EPYC, Intel Xeon).", "search over the ions' shapes, conformers and spins, with the learned potential OrbMol-v2, 2 runs (7 to 8 atoms): 31 to 37 s each on 4 vCPUs (AMD EPYC).", "ωB97X-D3(BJ) relaxations of a cation, with its vibrations, and its single points in four functionals and with spin–orbit coupling, in PySCF, 3 runs (1 to 8 atoms): 4 to 962 s each on 4 vCPUs (AMD EPYC).", "ωB97X-D3(BJ) relaxations of an anion, in PySCF (8 atoms): 261 s on 4 vCPUs (AMD EPYC).", "ωB97X-D3(BJ) relaxations of an anion, with its vibrations, and its single points in four functionals and with spin–orbit coupling, in PySCF, 2 runs (1 to 7 atoms): 4 to 367 s each on 4 vCPUs (AMD EPYC).", "CCSD(T) in a quadruple-zeta basis, in PySCF, 3 runs (1 atoms): 4 s each on 4 vCPUs (AMD EPYC)."]}